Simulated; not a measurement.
{"formula": "CeS3", "space_group": "Cmcm", "property": "refractive index and optical absorption", "method": {"name": "r²SCAN+rVV10 by independent particles, moved to HSE06's gap, without excitons, local fields, phonons or spin–orbit coupling", "program": "dft", "known_error": "In our tests on 54 crystals with direct gaps over 1.2 eV, it missed the refractive index measured below the gap by 3% on average, while Abbe numbers were about a quarter too high, and absorption near the edge was often only half the measured."}, "notes": ["The onsets share the error of HSE06's gap. In our three tests on gaps that end in an empty f level, HSE06 without spin–orbit coupling lay 0 to 1.1 eV above the measured optical gap.", "Coordinates of k are in the reciprocal axes of the conventional cell.", "The remaining notes are on the crystal's structure and ground state.", "r²SCAN leaves the 4f electron of trivalent Ce at the Fermi level, which can make an insulator a metal. A partly filled 4f shell has several states in r²SCAN, and a calculation can end in one that is up to 0.1 eV per atom above the lowest."], "caution": "Some of these results are doubtful; see the notes after them.", "structure": {"cell": {"a": 5.424, "b": 18.162, "c": 4.043}, "sites": [["Ce", "4c", 0, 0.1748, 0.25], ["S", "4c", 0, 0.719, 0.25], ["S", "8g", 0.1894, 0.9149, 0.25]], "relaxed_in": "r²SCAN+rVV10", "starting_structure": "a calculated one from the Alexandria database"}, "values": {"refractive_index_at_long_wavelengths": 2.8, "electronic_permittivity": 7.84, "refractive_index_at_589_nm": 3.26, "refractive_index_at_589_nm_by_polarisation": {"along a": 3.09, "along b": 2.78, "along c": 3.85}, "birefringence_at_long_wavelengths": 0.191, "birefringence_at_589_nm": 1.074, "abbe_number": null, "onset_of_direct_absorption_at_1_per_μm_eV": 1.58, "onset_above_band_gap_eV": 0.19, "onset_of_direct_absorption_at_10_per_μm_eV": 1.86, "direct_absorption_at_589_nm_per_μm": 22, "efficiency_of_an_ideal_solar_cell_0.5_μm_thick_by_direct_absorption_percent": 26.4}, "ground_state": {"method": "r²SCAN+rVV10", "program": "dft", "energy_above_hull_meV_per_atom": 6, "magnetic_order": "none"}, "notes_on_the_results": {"notes": ["Every transition is moved up by 0.85 eV, which makes the least direct gap 1.55 eV, as in HSE06. The band gap in HSE06 is 1.39 eV, and without phonons nothing is absorbed between the two.", "The transition across r²SCAN+rVV10's least direct gap, at the zone-boundary point k = (0, 1, 0), is weak: its Kane energy 2|p|²/m is 0.03 eV, as a mean over polarisations (0.00 along a, 0.09 along b and 0.00 along c). No transition at that point up to 3.0 eV higher has a mean Kane energy of 1 eV.", "The polarisations' onsets lie close together: their spread, from where one reaches 1 per μm to where all do, is 0.08 eV.", "Up to 9 eV, the mean ε₂, smoothed by 0.1 eV, has 5 peaks, of which the lowest in energy and the most prominent are 7.7 at 2.3 eV, 6.8 at 3.0 eV, 5.5 at 6.3 eV and 8.9 at 7.2 eV.", "Light of 589 nm lies above the direct gap, so the index there is the real part of a complex one, which we haven't tested and which can change fast with the wavelength. The mean index doesn't rise from 656 nm to 486, where it is 3.67 and 2.53, so it has no Abbe number.", "Sunlight (AM1.5G) offers 33.1 mA/cm² above the band gap of 1.39 eV, of which a film 500 nm thick on a mirror, with no reflection at its front, absorbs 26.2 by direct transitions. With only the radiative loss of a perfect absorber with that gap, a film's efficiency would be 26.4%. That is as uncertain as the absorption near the edge.", "The shift exceeds the gap that it corrects, so the strength of the absorption near the edge is uncertain. Local fields would lower the index and the absorption most for light polarised perpendicular to its layers. In our tests on four layered semiconductors, that index less the one within the layers was 0.2 to 0.6 too high, so a large birefringence may be half the real one, and a small one many times too small or of the wrong sign. r²SCAN+rVV10 misplaces the f levels of Ce, so the transitions from or to them are unreliable.", "Spin–orbit coupling, which is left out, narrows the least direct gap by 0.08 eV, and may move the onsets by as much.", "The remaining notes are on the crystal's structure and ground state.", "The crystal lies 6 meV per atom above another structure of this formula, one built by analogy with a form of US₃, in space group P2_1/m.", "At its size, the gap in r²SCAN+rVV10 is typically 20 to 40% too narrow, by our tests, and can be under half the real one.", "Its Ce comes out tetravalent, with no moment, which is doubtful in a compound without N, O, F or Cl: in our tests Ce was trivalent in all 30 such compounds that had a gap and a measured structure, though most of their formulas ask for that. So the real crystal, if it exists, may have moments on Ce, and then a narrower gap or none, whatever the method's usual error."]}, "run_times": {"this_property": ["HSE06 single point with band energies (8 atoms, 105 k-points, bands at 7 k-points): 2.0 min on 16 vCPUs (AMD EPYC).", "r²SCAN+rVV10 single point with independent-particle optics (8 atoms, 160 k-points, 40-point k-mesh for the optics, 91 bands, k·p interpolation between the k-points): 42 s on 4 vCPUs (AMD EPYC).", "r²SCAN+rVV10 single point with independent-particle optics (8 atoms, 160 k-points, 1 k-point for the optics, 37 empty bands): 29 s on 4 vCPUs (AMD EPYC).", "Together these used 37 vCPU-minutes."]}}